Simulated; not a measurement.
{"formula": "Na4Ga3Ge3O12Br", "space_group": "P-43n", "property": "surface energy and band edges", "of": {"face": "(2 1 0)", "terminations": ["O, with Na at 0.18 Å beneath it as cut", "2 O, with Na at 0.12 Å, 2 O at 0.25 Å and GaGe at 0.42 Å beneath it as cut"]}, "method": {"name": "r²SCAN on a slab", "program": "dft"}, "notes": ["The cut breaks 4.2 Ga–O (1.83 Å), 3.7 Na–O (2.29 Å), 1.6 Na–Br (2.81 Å) and 1.1 Ge–O (1.75 Å) bonds per nm², for the two new faces together.", "The slab's two sides differ, so its energy and stress are their means, and any pair of numbers is in the order of the terminations.", "The slab is bare and stoichiometric. A learned potential (PET-OMat) chose its cut.", "The remaining notes are on the crystal's structure and ground state.", "The gap in r²SCAN is typically 20 to 30% too narrow, by our tests."], "caution": "Some of these results are doubtful; see the notes after them.", "structure": {"cell": {"a": 9.176}, "sites": [["Na", "8e", 0.1768, 0.1768, 0.1768], ["Ga", "6c", 0.25, 0.5, 0], ["Ge", "6d", 0.25, 0, 0.5], ["O", "24i", 0.0787, 0.3604, 0.6467], ["Br", "2a", 0, 0, 0]], "relaxed_in": "r²SCAN", "starting_structure": "a calculated one from the Materials Cloud three-dimensional crystals database, as copied in the data set Massive Atomic Diversity", "slab": {"atoms": 230, "thickness_A": 20.5, "surface_cell": {"a": 9.18, "b": 20.52, "gamma": 90.0}}}, "values": {"mean_surface_energy_J_per_m2": null, "ionisation_energy_eV": null, "electron_affinity_eV": null}, "ground_state": {"method": "r²SCAN", "program": "dft", "energy_above_hull_meV_per_atom": 0, "magnetic_order": "none"}, "notes_on_the_results": {"notes": ["As cut, the slab has an electric field inside, from a polar cut or from charge that passes between its sides, and it wasn't relaxed. Another termination of this face needn't have one. Such a field tilts a slab's levels, and makes its energy depend on its thickness. So its figures are unreliable, and none is given as a value."], "on_the_method": {"known_error": "None applies, since it gives no value."}}, "run_times": {"this_property": ["The learned potential PET-OMat, first guess at the structure, which DFT may not use (46 atoms): 10 s on 4 vCPUs (AMD EPYC).", "The learned potential PET-OMat, screening and relaxations of candidate slabs, 7 runs: from 8 s (at most 128 atoms) to 8.2 min (at most 200 atoms, 4 faces) on 16 vCPUs, summing to 29 min.", "r²SCAN relaxation in a fixed cell, 4 runs (4 k-points, cell with vacuum): from 1.9 min (92 atoms, 6 steps) to 6.1 min (138 atoms, 6 steps) on 16 vCPUs, summing to 17 min.", "r²SCAN single point, 17 runs: from 26 s (92 atoms, 2 k-points, cell with vacuum) to 27 min (230 atoms, 18 k-points, cell with vacuum) on 16 vCPUs, summing to 94 min.", "r²SCAN single point, 4 runs (46 atoms): from 35 s (24 k-points) to 96 s (20 k-points) on 4 vCPUs (Intel Xeon), summing to 4.5 min.", "r²SCAN single point with band energies, 2 runs (cell with vacuum): 6.3 min (138 atoms, 6 k-points, bands at 14 k-points) and 50 min (230 atoms, 4 k-points, bands at 12 k-points) on 16 vCPUs (Intel Xeon).", "r²SCAN single point with band energies, 2 runs (46 atoms, bands at 1 k-point): 21 s (2×2×2 k-mesh) and 30 s (3×3×3 k-mesh) on 4 vCPUs (Intel Xeon).", "HSE06 single point, 3 runs: from 24 s (46 atoms, 2×2×2 k-mesh) to 3.2 min (138 atoms, 1 k-point, cell with vacuum) on 16 vCPUs, summing to 6.8 min.", "Together these used 55 vCPU-hours.", "These runs were for 6 cuts of its faces together."]}}